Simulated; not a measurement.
{"formula": "Ce4ON3", "space_group": "Cmmm", "property": "relaxed structure and formation energy", "method": {"name": "r²SCAN", "program": "dft", "known_error": "On compounds other than oxides and halides in our tests, it missed measured formation enthalpies by 0.06 eV per atom and volumes by 1.6% on average. Its competing phases and elements may have used any of our builds. Put on one zero, their energies agreed within 0.13 meV per atom in nine of ten, but about one magnetic run in fifty ended in another state."}, "notes": ["A learned potential took the relaxation's first steps, and DFT finished it. No distortion of lower symmetry was looked for, except any that an order of spins or orbitals brings, so the crystal may be unstable against one.", "The hull is built from a list of measured and predicted phases of these elements, in the same method. Most of those were relaxed by a learned potential and then loosely by DFT, which in a few left the potential's cell as it was.", "The states at the Fermi level are averaged over about 0.1 eV.", "A label such as Ce1 counts that element's sites, in the structure's order.", "The formation energy is relative to fcc Ce, O₂ molecules and N₂ molecules.", "Our list of phases has no other structure of this formula, so none was compared.", "r²SCAN leaves the 4f electron of trivalent Ce at the Fermi level, which can make an insulator a metal. A partly filled 4f shell has several states in r²SCAN, and a calculation can end in one that is up to 0.1 eV per atom above the lowest.", "r²SCAN can give a metal moments that are too large, or that the real one lacks, and can choose the wrong order.", "The moment on Ce is the spin alone, without the orbital moment, which opposes the spin and is usually larger."], "values": {"formation_energy_eV_per_atom": -2.083, "energy_above_hull_meV_per_atom": 0, "cohesive_energy_eV_per_atom": 6.22, "band_gap_eV": 0.0, "states_at_fermi_level_per_eV_per_atom": 0.53, "unenhanced_sommerfeld_coefficient_mJ_per_K2_per_mol_of_atoms": 1.25, "density_g_per_cm3": 7.87, "volume_Å3_per_atom": 16.32, "magnetic_order": "antiferromagnetic", "kind_of_order_is_decided_in_this_method": true, "net_moment_μB_per_formula_unit": 0.0, "dimensions_of_bonding": 3, "is_polar": false, "nearest_neighbours_Å": {"Ce–N": 2.52, "Ce–O": 2.55}, "neighbours": {"Ce1": "4 N (2 at 2.52 and 2 at 2.53 Å) and 2 O at 2.55 Å [CeN₄O₂ octahedron]", "Ce2": "5 N (1 at 2.52 and 4 at 2.54 Å) and 1 O at 2.55 Å [CeN₅O octahedron]", "O": "6 Ce at 2.55 Å", "N1": "6 Ce at 2.52 Å", "N2": "6 Ce (2 at 2.53 and 4 at 2.54 Å)"}, "shortest_distances_of_other_pairs_Å": {"Ce–Ce": 3.54}, "lowest_mixture_of_other_formulas": [{"formula": "Ce6ON5", "space_group": "C2/m", "share_of_atoms": 0.5, "formation_energy_eV_per_atom": -1.958, "structure_is_from": "Alexandria"}, {"formula": "Ce3ON2", "space_group": "Immm", "share_of_atoms": 0.5, "formation_energy_eV_per_atom": -2.207, "structure_is_from": "Alexandria"}], "energy_above_that_mixture_meV_per_atom": -1}, "structure": {"cell": {"a": 7.179, "b": 10.13, "c": 3.59}, "sites": [["Ce", "4g", 0.2468, 0, 0], ["Ce", "4j", 0, 0.2486, 0.5], ["O", "2c", 0.5, 0, 0.5], ["N", "2d", 0, 0, 0.5], ["N", "4e", 0.25, 0.25, 0]], "relaxed_in": "r²SCAN", "before_relaxation": {"source": "a calculated one from the Alexandria database", "space_group": "Cmmm", "cell": {"a": 7.117, "b": 10.052, "c": 3.555}, "sites": [["Ce", "4g", 0.2475, 0, 0], ["Ce", "4j", 0, 0.2491, 0.5], ["O", "2c", 0.5, 0, 0.5], ["N", "2d", 0, 0, 0.5], ["N", "4e", 0.25, 0.25, 0]]}}, "notes_on_the_results": {"notes": ["Through its 2 O and 4 N, Ce1 shares edges with 12 Ce, and corners with 6 Ce (Ce–N/O–Ce 180°). Through its 1 O and 5 N, Ce2 shares edges with 12 Ce, and corners with 6 Ce (Ce–N/O–Ce 180°).", "The relaxed crystal is itself among the listed phases, one from Alexandria."]}, "run_times": {"relaxation_and_ground_state": ["The learned potential PET-MAD, first guess at the structure, which DFT may not use (8 atoms): 13 s on 4 vCPUs (Intel Xeon).", "r²SCAN single point, 9 runs (8 atoms): from 17 s (80 k-points, spin-polarised) to 38 s (336 k-points, spin-polarised, light settings) on 4 vCPUs (Intel Xeon), summing to 4.0 min.", "r²SCAN single point, 28 runs (spin-polarised): from 6 s (16 atoms, 192 k-points, light settings) to 36 s (16 atoms, 168 k-points, light settings) on 16 vCPUs, summing to 8.3 min.", "r²SCAN relaxation (8 atoms, 324 k-points, spin-polarised, 7 steps): 2.3 min on 16 vCPUs (Intel Xeon).", "r²SCAN relaxation, 2 runs (spin-polarised, 4 steps): 9 s (8 atoms, 686 k-points) and 20 s (16 atoms, 7×7×7 k-mesh) on 16 vCPUs (AMD EPYC).", "r²SCAN single point with band energies (16 atoms, 7×7×7 k-mesh, bands at 239 k-points, spin-polarised): 26 s on 16 vCPUs (AMD EPYC).", "Together these used 3.4 vCPU-hours."]}}